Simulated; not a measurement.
{"material": "Zn0.67Mg0.33O with In on 4.17% of the cation sites and compensating vacancies on 2.08% of the cation sites, stress-free", "wanted": "its permittivity, stiffness and piezoelectric constants", "series": ["Zn0.67Mg0.33O with 2 X on cation sites and 1 cation vacancy, in a cell of 48 formula units, stress-free: the element X changes", "Zn0.67Mg0.33O with 2n In on cation sites and n cation vacancies, in a cell of 48 formula units, stress-free: the number n changes"], "method": "Plane-wave PAW DFT in our DFT code, at 0 K, in a neutral periodic cell of 48 formula units, Zn29Mg16In2O48, with a smooth cutoff centred at 570 eV (510 in HSE06). Structures were searched with the learned potential PET-MAD, and relaxed on the forces of r²SCAN+rVV10. The cations are in one fixed quasi-random arrangement. Vacancies and guest anions are on the lowest sites that a search of the stress-free phase found. The cell's a and c are relaxed, and it keeps its hexagonal shape. Values in r²SCAN, PBEsol, LDA and HSE06 are each relaxed again in that functional, on its own lattice. Gaps are between the last filled and the first empty level on four k-points that include Γ, after a search for lower electronic states. Optical permittivities and Born charges are by perturbation theory, on k-points that our DFT code refines. The ions' harmonic response, the stiffness and the Berry phases are by finite differences on a shifted 2×2×2 k-mesh, and in HSE06 on those four points.", "definitions": "Permittivities are relative and at fixed strain, stiffnesses are at fixed field, and piezoelectric constants are the proper ones. All are those of one domain, with no part from moving walls, hopping defects or a change of phase. Axis 3 is c, from a cation to the anion that it bonds along c, and the tensors are averaged about it. d33f = e33/C33 and e31f = e31 − e33·C13/C33 are a clamped film's, kt² = e33²/(e33² + ε₀·ε33·C33), and the sound speed is the longitudinal one at open circuit. The effective polar frequency is that at which one vibration with all the Born charges' strength would give the ions' part of the permittivity. The shifts are means along axis 3, for a field or a strain along it, and linearity is tested only there. Coordinations are Hoppe's effective ones.", "known_errors": ["Mean errors of r²SCAN+rVV10 against measurements at room temperature, with marks that were set beforehand: undoped wurtzites' stiffness, 5% on 15 values (mark 10%); undoped wurtzites' piezoelectric constants, 17% on 6 values (mark 20%); undoped wurtzites' static permittivity, 8% on 5 values (mark 15%); d33 in wurtzite alloys other than AlScN, 57% on 4 values (mark 30%), which misses; their gain in d33, 37% on 6 changes with doping (mark 50%); wurtzites' optical permittivity, 12% on 11 values (mark 10%) and 37% on 5 changes with doping (mark 50%), which misses.", "For ZnO and its alloys alone, the sizes were off by these amounts: static permittivity +12 to +18% (2 values); constants e +9 to +43% (3 values); constants d +71 to +122% (2 values); stiffness −19 to +14% (5 values); optical permittivity +13 to +20% (7 values).", "Most alloys' measured values are films' or resonators', and laboratories differ by up to about half, so that error may not all be the method's. Strained films, GaN's piezoelectric constants and hosts other than AlN, GaN and ZnO weren't checked against measurements.", "Against denser k-meshes, in three alloys, the semilocal permittivities, stiffnesses and e33 moved by 0.2% at most, and the shears' e by under 2%.", "In 8 polar cells VASP, along our DFT code's patterns of shifts, differed on average by 12.6% in the ions' part of ε33, 1.2% in e33 and 0.3% in C33.", "In 12 nitride alloys, the standard deviation between two or three quasi-random arrangements was 0 to 8% in e33, 1 to 12% in d33f and 0 to 5% in ε33."], "doubts": ["Some of these results are doubtful; see the notes after them."], "phases": {"wurtzite": {"static_permittivity_33": {"r²SCAN+rVV10": 9.51, "r²SCAN": 9.86, "PBEsol": 10.57, "LDA": 9.75, "HSE06": 10.24}, "static_permittivity_11": {"r²SCAN+rVV10": 7.34, "r²SCAN": 7.41, "PBEsol": 8.09, "LDA": 7.69, "HSE06": 7.11}, "optical_permittivity_33": {"r²SCAN+rVV10": 3.75, "r²SCAN": 3.72, "PBEsol": 4.22, "LDA": 4.13, "HSE06": 3.39}, "optical_permittivity_11": {"r²SCAN+rVV10": 3.68, "r²SCAN": 3.65, "PBEsol": 4.14, "LDA": 4.04, "HSE06": 3.34}, "e33_C_per_m2": {"r²SCAN+rVV10": 1.79, "r²SCAN": 1.83, "PBEsol": 1.81, "LDA": 1.79, "HSE06": 2.34}, "e31_C_per_m2": {"r²SCAN+rVV10": -0.59, "r²SCAN": -0.54, "PBEsol": -0.54, "LDA": -0.59, "HSE06": -0.44}, "e15_C_per_m2": {"r²SCAN+rVV10": -0.44, "r²SCAN": -0.42, "PBEsol": -0.43, "LDA": -0.46, "HSE06": -0.39}, "d33_pm_per_V": {"r²SCAN+rVV10": 23.6, "r²SCAN": 22.9, "PBEsol": 23.6, "LDA": 22.3, "HSE06": 38.9}, "d31_pm_per_V": {"r²SCAN+rVV10": -9.5, "r²SCAN": -9.0, "PBEsol": -9.3, "LDA": -9.1, "HSE06": -12.5}, "d15_pm_per_V": {"r²SCAN+rVV10": -10.3, "r²SCAN": -9.7, "PBEsol": -10.7, "LDA": -10.9, "HSE06": -8.6}, "d33f_pm_per_V": {"r²SCAN+rVV10": 11.3, "r²SCAN": 11.73, "PBEsol": 12.03, "LDA": 10.74, "HSE06": 20.07}, "e31f_C_per_m2": {"r²SCAN+rVV10": -1.75, "r²SCAN": -1.69, "PBEsol": -1.67, "LDA": -1.73, "HSE06": -2.2}, "thickness_coupling_kt2_percent": {"r²SCAN+rVV10": 19.4, "r²SCAN": 19.7, "PBEsol": 18.9, "LDA": 18.2, "HSE06": 34.2}, "C33_GPa": {"r²SCAN+rVV10": 159, "r²SCAN": 156, "PBEsol": 151, "LDA": 167, "HSE06": 117}, "C11_GPa": {"r²SCAN+rVV10": 197, "r²SCAN": 196, "PBEsol": 186, "LDA": 201, "HSE06": 198}, "C12_GPa": {"r²SCAN+rVV10": 120, "r²SCAN": 115, "PBEsol": 110, "LDA": 123, "HSE06": 110}, "C13_GPa": {"r²SCAN+rVV10": 102, "r²SCAN": 98, "PBEsol": 94, "LDA": 106, "HSE06": 88}, "C44_GPa": {"r²SCAN+rVV10": 43, "r²SCAN": 44, "PBEsol": 40, "LDA": 42, "HSE06": 46}, "sound_speed_along_c_km_per_s": {"r²SCAN+rVV10": 6.39, "r²SCAN": 6.38, "PBEsol": 6.24, "LDA": 6.42, "HSE06": 6.13}, "gap_eV": {"r²SCAN+rVV10": 1.67, "r²SCAN": 1.68, "PBEsol": 1.11, "LDA": 1.25, "HSE06": 2.74}, "lattice_constants_A": {"r²SCAN+rVV10": [3.272, 5.092], "r²SCAN": [3.279, 5.117], "PBEsol": [3.277, 5.124], "LDA": [3.238, 5.056], "HSE06": [3.283, 5.145]}, "what_explains_them_in_r²SCAN+rVV10": {"c_over_a": 1.556, "mean_u": 0.3944, "least_and_most_buckling_of_a_column_A": [0.08, 0.58], "volume_per_cation_site_A3": 23.61, "density_g_per_cm3": 4.811, "by_element": {"Zn": {"coordination": 4.0, "bond_A": 1.97, "bader_charge_e": 1.28, "born_charge_11_33_e": [2.02, 2.05], "shift_against_O_pm_per_MV_per_cm": 0.33, "shift_against_O_pm_per_percent_of_strain": 1.45}, "Mg": {"coordination": 4.0, "bond_A": 1.967, "bader_charge_e": 1.74, "born_charge_11_33_e": [1.88, 1.98], "shift_against_O_pm_per_MV_per_cm": 0.32, "shift_against_O_pm_per_percent_of_strain": 1.58}, "In": {"coordination": 4.1, "bond_A": 2.083, "bader_charge_e": 1.85, "born_charge_11_33_e": [2.83, 3.16], "shift_against_O_pm_per_MV_per_cm": 0.94, "shift_against_O_pm_per_percent_of_strain": 2.86}, "O": {"coordination": 3.9, "bond_A": 1.973, "bader_charge_e": -1.43, "born_charge_11_33_e": [-1.97, -2.03]}}, "vacancies'_and_guest_anions'_sites": [{"what": "cation vacancy", "bonded_sites": ["O", "O", "O", "O"], "nearest_dopant_A": 3.2}], "effective_polar_frequency_11_33_per_cm": [436, 360], "ions'_part_of_the_permittivity_33": {"linear": 5.77, "between fields of ±1 MV/cm": 5.77}, "with_the_ions_clamped": {"e33_C_per_m2": -0.42, "C33_GPa": 276}, "ions'_part_of_e33_C_per_m2": {"linear": 2.21, "between strains of ±0.5%": 2.21}}}}, "changes": {"from": "ZnO with Mg on 33.3% of the cation sites, stress-free", "the wurtzite phase's static permittivity along c": {"r²SCAN+rVV10": 1.29, "r²SCAN": 1.54, "PBEsol": 1.55, "LDA": 1.26, "HSE06": 2.18, "methods_agree_on_the_sign": "yes"}, "the wurtzite phase's e33, in C/m²": {"r²SCAN+rVV10": 0.34, "r²SCAN": 0.44, "PBEsol": 0.43, "LDA": 0.34, "HSE06": 1.03, "methods_agree_on_the_sign": "yes"}, "the wurtzite phase's d33 with its plane clamped, in pm/V": {"r²SCAN+rVV10": 3.95, "r²SCAN": 4.69, "PBEsol": 4.77, "LDA": 3.72, "HSE06": 13.42, "methods_agree_on_the_sign": "yes"}, "the wurtzite phase's thickness coupling kt², in %": {"r²SCAN+rVV10": 6.6, "r²SCAN": 8.0, "PBEsol": 7.7, "LDA": 6.3, "HSE06": 23.3, "methods_agree_on_the_sign": "yes"}, "the wurtzite phase's C33, in GPa": {"r²SCAN+rVV10": -38, "r²SCAN": -41, "PBEsol": -39, "LDA": -39, "HSE06": -81, "methods_agree_on_the_sign": "yes"}}, "r²SCAN+rVV10_structure_of_the_wurtzite_phase": {"cell_A": [[9.816, 0.0, 0.0], [0.0, 11.335, 0.0], [0.0, 0.0, 10.184]], "fractional_positions": {"Zn": "0.9994 0.9995 0.0005; 0.1711 0.2449 0.9987; 0.0007 0.1635 0.2475; 0.0010 0.9961 0.4997; 0.1615 0.2563 0.4974; 0.0043 0.1628 0.7527; 0.1797 0.4135 0.7535; 0.1684 0.9202 0.2541; 0.0035 0.6768 0.7576; 0.1694 0.9195 0.7534; 0.3337 0.1679 0.2578; 0.5002 0.4167 0.2511; 0.4984 0.2524 0.5009; 0.3389 0.5015 0.0034; 0.4987 0.7508 0.0012; 0.5009 0.9172 0.2518; 0.4974 0.7494 0.5020; 0.4976 0.9159 0.7535; 0.8318 0.2521 0.0020; 0.6640 0.1663 0.2486; 0.6621 0.9980 0.5033; 0.8307 0.2362 0.4920; 0.6632 0.1656 0.7544; 0.6709 0.4956 0.0046; 0.8300 0.9192 0.2555; 0.6572 0.5047 0.4921; 0.8289 0.7497 0.5069; 0.6632 0.6708 0.7569; 0.8335 0.9202 0.7507", "Mg": "0.1679 0.4108 0.2438; 0.0001 0.4963 0.9728; 0.1701 0.7534 0.9985; 0.1654 0.7512 0.5061; 0.3340 0.0026 0.0023; 0.4988 0.2523 0.0002; 0.3335 0.9998 0.5012; 0.3342 0.1673 0.7464; 0.4999 0.4189 0.7510; 0.3376 0.6677 0.2544; 0.3236 0.4980 0.4981; 0.3339 0.6650 0.7509; 0.6672 0.0010 0.9994; 0.8371 0.4125 0.2720; 0.8316 0.7535 0.9964; 0.6629 0.6670 0.2476", "In": "0.9992 0.6603 0.2494; 0.8424 0.4190 0.7059", "O": "0.9988 0.9956 0.1954; 0.1674 0.2434 0.1919; 0.0006 0.1611 0.4422; 0.1749 0.4100 0.4311; 0.0016 0.9978 0.6948; 0.1660 0.2493 0.6951; 0.9988 0.1665 0.9465; 0.1760 0.4123 0.9523; 0.9955 0.4891 0.1811; 0.1741 0.7519 0.1929; 0.9971 0.6845 0.4461; 0.1694 0.9162 0.4469; 0.0149 0.5074 0.7485; 0.1704 0.7529 0.6996; 0.0009 0.6720 0.9589; 0.1687 0.9194 0.9475; 0.3346 0.0013 0.1959; 0.4982 0.2508 0.1933; 0.3330 0.1651 0.4512; 0.4943 0.4178 0.4453; 0.3346 0.0011 0.6944; 0.5013 0.2530 0.6973; 0.3379 0.1653 0.9396; 0.5029 0.4177 0.9440; 0.3343 0.5030 0.1970; 0.4993 0.7509 0.1955; 0.3300 0.6671 0.4473; 0.4976 0.9152 0.4458; 0.3372 0.5012 0.6922; 0.4985 0.7505 0.6967; 0.3334 0.6675 0.9438; 0.4998 0.9177 0.9477; 0.6660 0.0000 0.1924; 0.8331 0.2506 0.1989; 0.6591 0.1621 0.4427; 0.8200 0.4078 0.4706; 0.6644 0.9995 0.6982; 0.8342 0.2366 0.6902; 0.6649 0.1671 0.9482; 0.8275 0.4121 0.9284; 0.6738 0.4981 0.2018; 0.8261 0.7530 0.1905; 0.6643 0.6702 0.4407; 0.8295 0.9178 0.4486; 0.6588 0.5081 0.6907; 0.8322 0.7506 0.7026; 0.6665 0.6652 0.9511; 0.8322 0.9187 0.9447"}}, "notes_on_the_results": {"doubts": ["The methods disagree widely on the wurtzite phase's d33 with its plane clamped, in pm/V: from 10.74 to 20.07."]}, "run_times": ["one phase's search with PET-MAD, and its r²SCAN+rVV10 relaxations in our DFT code, 2 runs (95 atoms): 326 to 401 s each on 8 vCPUs (Intel Xeon).", "r²SCAN+rVV10 relaxations and responses to fields and strains, for 1 phase, in our DFT code (95 atoms): 4,641 s on 16 vCPUs (Intel Xeon 6975P-C).", "the phases relaxed again in r²SCAN, in our DFT code, with steps from PET-MAD (95 atoms): 51 s on 8 vCPUs (Intel Xeon).", "r²SCAN relaxations and responses to fields and strains, for 1 phase, in our DFT code (95 atoms): 3,545 s on 16 vCPUs (Intel Xeon).", "the phases relaxed again in PBEsol, in our DFT code, with steps from PET-MAD (95 atoms): 43 s on 8 vCPUs (Intel Xeon).", "PBEsol relaxations and responses to fields and strains, for 1 phase, in our DFT code (95 atoms): 4,949 s on 16 vCPUs (Intel Xeon Platinum 8488C).", "the phases relaxed again in LDA, in our DFT code, with steps from PET-MAD (95 atoms): 48 s on 8 vCPUs (Intel Xeon).", "LDA relaxations and responses to fields and strains, for 1 phase, in our DFT code (95 atoms): 6,877 s on 16 vCPUs (Intel Xeon).", "HSE06 relaxations and responses to fields and strains, for 1 phase, in our DFT code (95 atoms): 261 s on one H100."]}